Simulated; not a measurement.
{"formula": "YPt3Al5", "space_group": "Pnma", "property": "relaxed structure and formation energy", "method": {"name": "r²SCAN", "program": "dft", "known_error": "On alloys and other crystals with few anions or none in our tests, it missed measured formation enthalpies by 0.05 eV per atom and volumes by 1.5% on average. Its competing phases and elements may have used any of our builds. Put on one zero, their energies agreed within 0.13 meV per atom in nine of ten, but about one magnetic run in fifty ended in another state."}, "notes": ["A learned potential took the relaxation's first steps, and DFT finished it. No distortion of lower symmetry was looked for, except any that an order of spins or orbitals brings, so the crystal may be unstable against one.", "The values with spin–orbit coupling rest on a further run, with no atom moved. All the others leave it out.", "The hull is built from a list of measured and predicted phases of these elements, in the same method. Most of those were relaxed by a learned potential and then loosely by DFT, which in a few left the potential's cell as it was.", "In our tests the cohesive energies of 22 transition metals missed by 0.4 eV per atom on average, and a compound carries its elements' errors in proportion.", "The states at the Fermi level are averaged over about 0.1 eV.", "A label such as Pt1 counts that element's sites, in the structure's order.", "The formation energy is relative to hcp Y (ferromagnetic in r²SCAN, unlike the real metal; the moments lower that metal by about 40 meV per Y atom), fcc Pt and fcc Al.", "Our list of phases has no other structure of this formula, so none was compared."], "values": {"formation_energy_eV_per_atom": -1.105, "energy_above_hull_meV_per_atom": 0, "cohesive_energy_eV_per_atom": 5.45, "band_gap_eV": 0.0, "states_at_fermi_level_per_eV_per_atom": 0.31, "unenhanced_sommerfeld_coefficient_mJ_per_K2_per_mol_of_atoms": 0.74, "density_g_per_cm3": 8.78, "volume_Å3_per_atom": 17.0, "magnetic_order": "none", "formation_energy_with_spin_orbit_eV_per_atom": -1.098, "band_gap_with_spin_orbit_eV": 0.0, "states_at_fermi_level_with_spin_orbit_per_eV_per_atom": 0.32, "dimensions_of_bonding": 3, "is_polar": false, "nearest_neighbours_Å": {"Pt–Al": 2.47, "Y–Pt": 3.18}, "neighbours": {"Y": "6 Pt (2 at 3.18, 2 at 3.19 and 2 at 3.21 Å) and 11 Al at 3.19 to 3.59 Å", "Pt1": "7 Al at 2.48 to 2.62 Å and 2 Y at 3.19 Å", "Pt2 and Pt3": "7 Al at 2.47 to 2.72 Å, 1 Pt at 3.09 Å and 2 Y at 3.18 to 3.21 Å", "Al1": "4 Pt (1 at 2.47, 2 at 2.49 and 1 at 2.53 Å), 5 Al (2 at 2.73, 2 at 2.77 and 1 at 2.83 Å) and 1 Y at 3.19 Å", "Al2": "5 Pt (1 at 2.51, 2 at 2.65 and 2 at 2.72 Å), 8 Al at 2.83 to 3.44 Å and 1 Y at 3.47 Å", "Al3": "4 Pt (1 at 2.48, 1 at 2.53 and 2 at 2.56 Å), 5 Al (1 at 2.82, 2 at 2.88 and 2 at 3.16 Å) and 3 Y (1 at 3.38 and 2 at 3.41 Å) [distorted cuboctahedron]", "Al4 and Al5": "4 Pt at 2.52 to 2.65 Å, 5 Al at 2.77 to 3.06 Å and 3 Y at 3.24 to 3.59 Å"}, "lowest_mixture_of_other_formulas": [{"formula": "Y3Pt5Al6", "space_group": "Immm", "share_of_atoms": 0.353, "formation_energy_eV_per_atom": -1.199, "structure_is_from": "our own calculations"}, {"formula": "Y4Pt9Al24", "space_group": "P-1", "share_of_atoms": 0.329, "formation_energy_eV_per_atom": -0.993, "structure_is_by_analogy": true}, {"formula": "Pt2Al3", "space_group": "P-3m1", "share_of_atoms": 0.319, "formation_energy_eV_per_atom": -1.083, "structure_is_from": "the Materials Project"}], "energy_above_that_mixture_meV_per_atom": -11}, "structure": {"cell": {"a": 20.468, "b": 4.086, "c": 7.317}, "sites": [["Y", "4c", 0.1394, 0.25, 0.1171], ["Pt", "4c", 0.2407, 0.25, 0.6267], ["Pt", "4c", 0.4147, 0.25, 0.9192], ["Pt", "4c", 0.4262, 0.25, 0.3402], ["Al", "4c", 0.0164, 0.25, 0.3847], ["Al", "4c", 0.1184, 0.25, 0.6468], ["Al", "4c", 0.2911, 0.25, 0.9356], ["Al", "4c", 0.2992, 0.25, 0.3201], ["Al", "4c", 0.4921, 0.25, 0.6308]], "relaxed_in": "r²SCAN", "before_relaxation": {"source": "a guess, made by putting other elements into another crystal's structure, and relaxing or resizing it with learned potentials", "space_group": "Pnma", "cell": {"a": 20.593, "b": 4.069, "c": 7.323}, "sites": [["Y", "4c", 0.1404, 0.25, 0.1193], ["Pt", "4c", 0.241, 0.25, 0.6249], ["Pt", "4c", 0.4149, 0.25, 0.9205], ["Pt", "4c", 0.4253, 0.25, 0.3414], ["Al", "4c", 0.0159, 0.25, 0.3828], ["Al", "4c", 0.1179, 0.25, 0.6444], ["Al", "4c", 0.2923, 0.25, 0.934], ["Al", "4c", 0.2993, 0.25, 0.3187], ["Al", "4c", 0.4915, 0.25, 0.6314]]}}, "notes_on_the_results": {"notes": ["The relaxed crystal is itself among the listed phases, one built by analogy with a form of ErPt₃Al₅.", "No lower state came from starting with parallel spins."]}, "run_times": {"relaxation_and_ground_state": ["The learned potential PET-MAD, first guess at the structure, which DFT may not use (36 atoms): 16 s on 4 vCPUs (AMD EPYC).", "r²SCAN single point, 5 runs (36 atoms): from 16 s to 30 s (both of those: 56 k-points, spin-polarised, light settings) on 16 vCPUs, summing to 1.8 min.", "r²SCAN relaxation, 2 runs (36 atoms): 30 s (60 k-points, 5 steps) and 40 s (160 k-points, 4 steps) on 16 vCPUs (AMD EPYC).", "r²SCAN single point with band energies (36 atoms, 80 k-points, bands at 102 k-points): 44 s on 16 vCPUs (AMD EPYC).", "r²SCAN single point with density of states (36 atoms, 30 k-points, 240-point k-mesh for the density of states): 24 s on 16 vCPUs (AMD EPYC).", "r²SCAN+SOC single point with density of states (36 atoms, 30 k-points, 240-point k-mesh for the density of states): 84 s on 16 vCPUs (AMD EPYC).", "Together these used 89 vCPU-minutes."]}}